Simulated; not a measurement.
{"formula": "NaO2", "space_group": "Pbca", "property": "magnetic ordering temperature, exchange couplings and magnons", "method": {"name": "r²SCAN linear response, with a classical Monte Carlo", "program": "The DFT code and UppASD 6.0.2", "known_error": "Our tests had too few crystals with such spins to give its error."}, "notes": ["These values belong to the calculated collinear order, which may well not be the real one, and another order would have others.", "The spins are turned slightly, with all the electrons free to relax, and the energy is mapped on E = −Σ J e·e over pairs of unit vectors, so a positive J favours parallel spins.", "The response is on a k-mesh of 216 points, with 132 empty bands and a smearing of 0.05 eV.", "The Curie–Weiss temperature is much rougher than an ordering temperature, and can have the wrong sign where couplings compete.", "The remaining notes are on the crystal's structure and ground state.", "The crystal's structure is within 0.1 Å of space group Cmce.", "Where the moments lie on non-metals, the gap in r²SCAN can be far narrower than a hybrid functional's.", "r²SCAN can choose the wrong magnetic order, or give one to a crystal that really has none."], "caution": "Some of these results are doubtful; see the notes after them.", "values": {"curie_temperature_K": null}, "structure": {"cell": {"a": 4.826, "b": 5.623, "c": 5.623}, "sites": [["Na", "4a", 0, 0, 0], ["O", "8c", 0.0039, 0.0858, 0.4177]], "relaxed_in": "r²SCAN", "starting_structure": "a calculated one from the Materials Project"}, "ground_state": {"method": "r²SCAN", "program": "dft", "energy_above_hull_meV_per_atom": 0, "magnetic_order": "ferromagnetic", "kind_of_order_is_decided_in_this_method": false}, "notes_on_the_results": {"notes": ["None of the figures below is given as a value, since its spins lie on molecules or small clusters, whose atoms turn together, and the model takes each atom for a spin of its own.", "Since this calculation closes the gap, none of the figures below is given as a value.", "In this calculation it is a metal, although the ground state has a gap, so what follows are a metal's couplings and may be far from the insulator's. Its spins are O 0.50 μB, with what they induce around them.", "The chief couplings in meV, each with the first atom's number of such neighbours: O–O +225.8 (1 at 1.34 Å), +7.3 (2 at 3.06 Å), +6.1 (2 at 3.18 Å), +0.01 (2 at 3.36 Å), +0.39 (2 at 3.39 Å), +0.19 (2 at 3.68 Å).", "All of one atom's couplings add up to: O +250 meV. The model fades them out between 7 and 14 Å, and each sum is of the faded ones, though the chief couplings are given whole.", "In the model this order is stable against every small turn, so no spiral, canting or other order lies lower.", "In a classical Monte Carlo (UppASD) it orders at 138 K, against 968 K in mean field. Moments this small change their size as they turn, which the model leaves out, so the temperatures may be wrong by a factor of two or more. The Curie–Weiss temperature is +968 K.", "Magnons, by UppASD's linear spin-wave theory without anisotropy: their band is 1990 meV wide, and the stiffness D of ħω = Dq² is 177 meV Å². That is an exchange stiffness A of 1.9 pJ/m. The higher magnons would be broadened by the electrons' spin flips. The model holds these small moments at a fixed size, so its magnons may be far off.", "The remaining notes are on the crystal's structure and ground state.", "The crystal's relaxation moved far from the starting structure.", "The crystal's relaxation began in space group Pa-3 with 12 atoms in the primitive cell, and didn't keep that symmetry.", "The magnetic order is undecided, since an order that lay near or below parallel spins in rougher runs has no final run on this structure.", "The gap depends on the magnetic order: on the k-points of the final runs in r²SCAN, an order with opposed spins at +3.5 meV per O has a gap about 0.4 eV wider than the given order's."]}, "run_times": {"this_property": ["r²SCAN single point (12 atoms, 96 k-points, spin-polarised, light settings): 9 s on 4 vCPUs (AMD EPYC).", "r²SCAN single point with exchange couplings (12 atoms, 216 k-points, spin-polarised): 6.9 min on 16 vCPUs (AMD EPYC).", "UppASD, classical Heisenberg Monte Carlo temperature scan with the model's ground state and spin waves (8 spins and 2,444 couplings per cell, supercells of some thousands of spins): 30 s on 16 vCPUs (Intel Xeon).", "Together these used 2.0 vCPU-hours."]}}